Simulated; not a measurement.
{"formula": "MnAu6Zn8", "space_group": "R-3", "property": "Mössbauer parameters", "of": {"nucleus": "197Au"}, "method": {"name": "r²SCAN", "program": "dft", "known_error": "Those of linear gold(I) were 11 to 38% too small, and those of square-planar gold(III) up to 1.9 mm/s off, most of all where the measured one is near zero. These runs use the DFT code's usual PAW data, as the ground state did."}, "notes": ["The hyperfine field rests on the calculated magnetic order, leaves out its orbital and dipolar parts, which can be as large, and isn't given as a value. It has hardly been tested at this nucleus, and may be several times off.", "Spin–orbit coupling is left out, which can move the gradients at and beside Au. In our tests it moved some heavy elements' by next to nothing, and Bi's in Bi₂Se₃ by over half.", "The gradients are those of the magnetic state, whose order, uneven filling of the orbitals or slight distortion can give a site a gradient or an asymmetry that the structure's symmetry forbids.", "The line was fitted to shifts from −1.47 to +2.45 mm/s, so one outside that range may be further off.", "The remaining notes are on the crystal's structure and ground state.", "r²SCAN can give a metal moments that are too large, or that the real one lacks, and can choose the wrong order."], "caution": "The crystal's structure or ground state is in some doubt; see the notes after the results.", "structure": {"cell": {"a": 7.515, "c": 15.956}, "sites": [["Mn", "3a", 0, 0, 0], ["Au", "18f", 0.0011, 0.3398, 0.0559], ["Zn", "6c", 0, 0, 0.3327], ["Zn", "18f", 0.0005, 0.6764, 0.118]], "relaxed_in": "r²SCAN", "starting_structure": "a calculated one from the Alexandria database"}, "values": {"sites": {"Au": {"isomer_shift_mm_per_s": null, "quadrupole_splitting_mm_per_s": -0.84, "Vzz_1e21_V_per_m2": -7.77, "asymmetry": 0.38, "Vzz_axis": "at 25° to its shortest bond (to Zn)", "contact_hyperfine_field_T": null}}}, "ground_state": {"method": "r²SCAN", "program": "dft", "energy_above_hull_meV_per_atom": 21, "magnetic_order": "antiferromagnetic", "kind_of_order_is_decided_in_this_method": false}, "notes_on_the_results": {"notes": ["The parameters are for atoms at rest. Velocities are for the γ ray of 77.3 keV. The splitting has the sign of eQVzz, for the ground level's tabulated quadrupole moment Q of +547 mb (Stone, IAEA, INDC(NDS)-0833, 2021).", "At Au the isomer shift comes out as +3.76 mm/s.", "At Au the calculation gives a contact hyperfine field of size 36.1 T.", "By Löwdin's projections in the DFT code, Au's d orbitals hold 9.77 electrons, and dxy + dx²−y² − (dxz + dyz)/2 − dz² is +0.01, with z along the axis of Vzz. These counts move charge from anions to cations, so they compare only between sites with like neighbours, and to about 0.03 electron. A positive imbalance makes Vzz more positive, but uneven p orbitals, which aren't counted, often outweigh it.", "The isomer shift is against a source in Pt, from the density at the nucleus by a straight line that is fitted to the measured shifts of 12 sites. It misses those by nearly a fifth of their range, so the shift isn't given as a value.", "The remaining notes are on the crystal's structure and ground state.", "The magnetic order is undecided, since the lowest states are too close to rank with confidence."]}, "run_times": {"this_property": ["r²SCAN single point with electric field gradients (30 atoms, 196 k-points, spin-polarised): 92 s on 16 vCPUs (Intel Xeon).", "r²SCAN single point with electric field gradients on a coarser k-mesh as a check (30 atoms, 108 k-points, spin-polarised): 54 s on 16 vCPUs (Intel Xeon).", "r²SCAN single point (30 atoms, 196 k-points, spin-polarised): 2.8 min on 16 vCPUs (Intel Xeon).", "Together these used 83 vCPU-minutes."]}}